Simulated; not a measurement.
{"formula": "Y4AlTeSe2", "space_group": "P2/m", "property": "plasma frequency and Fermi velocity", "method": {"name": "r²SCAN+rVV10", "program": "The DFT code and BoltzTraP2 26.3.1", "known_error": "In our tests on 28 metals, its plasma frequencies missed the measured ones by 13% in the median and were mostly too high, most of all in the magnets Fe and FeSn, at 1.7 and 2.6 times the measured."}, "notes": ["BoltzTraP2 interpolated the bands from 2006 irreducible k-points. The sums over the Fermi surface are at 300 K, without spin–orbit coupling. The plasma frequency is Drude's, unscreened. All electrons are taken to have one mean free path λ, which isn't calculated. Correlations that make electrons heavier are left out."], "values": {"plasma_frequency_eV": 3.38, "rms_fermi_velocity_1e5_m_per_s": 5.49, "resistivity_times_mean_free_path_1e-16_ohm_m2": 25.4, "lowest_plasma_frequency_eV": 2.93, "highest_plasma_frequency_eV": 3.8, "resistivity_times_mean_free_path_along_best_axis_1e-16_ohm_m2": 21.9, "resistivity_times_mean_free_path_along_worst_axis_1e-16_ohm_m2": 32.3}, "structure": {"cell": {"a": 7.314, "b": 4.063, "c": 7.376, "beta": 108.44}, "sites": [["Y", "2m", 0.259, 0, 0.7707], ["Y", "2n", 0.255, 0.5, 0.244], ["Al", "1a", 0, 0, 0], ["Te", "1f", 0, 0.5, 0.5], ["Se", "1e", 0.5, 0.5, 0], ["Se", "1g", 0.5, 0, 0.5]], "relaxed_in": "r²SCAN+rVV10", "starting_structure": "a calculated one from the Alexandria database"}, "ground_state": {"method": "r²SCAN+rVV10", "program": "dft", "energy_above_hull_meV_per_atom": 78, "magnetic_order": "none"}, "notes_on_the_results": {"notes": ["The plasma frequency is 3.80 eV at 13° from [10−1], 3.35 along b and 2.93 at 13° from [101], with a root mean square of 3.38. On their own k-mesh, these sums have 0.38 states per eV and atom at the Fermi level.", "The resistivity times λ is 21.9 × 10⁻¹⁶ Ω m² at 14° from [10−1], 24.2 along b and 32.3 at 14° from [101], with a harmonic mean of 25.4."]}, "run_times": {"this_property": ["r²SCAN+rVV10 single point with band energies, 7 runs (8 atoms, 240 k-points): from 7 s (bands at 104 k-points) to 26 s (bands at 2,006 k-points) on 16 vCPUs, summing to 98 s.", "BoltzTraP2, band interpolation and Boltzmann transport, 4 runs (8 atoms): from 4 s (5 bands, 736 irreducible k-points) to 16 s (4 bands, 2,006 irreducible k-points) on 4 vCPUs (Intel Xeon), summing to 31 s.", "Together these used 28 vCPU-minutes."]}}